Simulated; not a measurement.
{"material": "Rh₂Sn on ZnO(0001)", "family": "contacts to zinc oxide and gallium oxide", "design": {"semiconductor": "ZnO", "face": "(0001)", "contact": "Rh2Sn"}, "name": "Rh₂Sn on ZnO(0001)", "semiconductor": "ZnO", "semiconductor_face": "(0001)", "contact": "Rh2Sn", "contact_structure": "relaxed from COD 1522864", "contact_space_group": "Pnma", "spin": "none, so any magnetic order is left out", "terminating_element": null, "segregated_element": null, "method": "Periodic cells of alternating semiconductor and contact, each with two interfaces and its own orientation of the contact, which takes the strain. The learned potential PET-MAD chose each cell's endings and arrangement. Our DFT code then relaxed all but the semiconductor's middle in r²SCAN (PAW, 480 eV). A barrier joins r²SCAN's Fermi level to the bulk's HSE06 band edges through the electrostatic potential in that middle, with spin–orbit coupling in the valence edge. It is the named face's, and the interface energy is the mean of that face's and the opposite one's. The interface energy is against the bulk semiconductor and the strained contact, whose strain energy is the learned potential's, at the chemical potentials given, which are in the middle of any range that is left free, and against the pure element for any added atoms. That with no reservoir has each cell at the potentials that favour it least, of those that the two crystals allow. A relaxation has settled once its forces are under 0.12 eV/Å and the next step promises under 0.03 eV, or once they are under 0.35 eV/Å and two steps have gained under 0.03 eV.", "check_against_measurements": {"summary": "This method failed its comparison with measurements on such contacts. Against published electron barriers of 28 contacts on ZnO and β-Ga₂O₃, it was 0.57 eV off (root mean square), and 0.28 eV too low on average. The difference between two contacts was 0.75 eV off, which is worse than the 0.25 eV of predicting none, as it makes barriers vary with the metal far more than measured ones do. Compounds and interface energies are unchecked. That comparison came before the search was made to favour stoichiometric faces, and a rerun of most of its cases was still worse than predicting none. The calculated gaps of ZnO and β-Ga₂O₃ are only 2.50 and 4.19 eV, against a measured 3.35 (as quoted in Allen's thesis, University of Canterbury, 2008) and 4.88 (as quoted by Mock et al., Physical Review B 96, 245205, 2017), so hole barriers are probably too low. So these values are this method's, and aren't known to be a real contact's.", "properties": {}}, "notes": ["with one cell, the barrier is that of the arrangement found, and another search could give a different one", "on this polar face the barrier is rough, as the potential's slope in the semiconductor's middle is followed in a straight line to the face", "every interface is clean and at 0 K; the search lets the outer 3 to 4 Å of each crystal mix, which for a reactive metal can take up most or all of the contact, as that may be only 11 Å thick", "the search is short and can miss the lowest arrangement, and the barriers have no image lowering or band bending", "the k-mesh is shifted to leave out the zone's centre, so states at a band's very edge aren't sampled; a negative barrier means that the Fermi level lies in the band, and its size is rough", "VASP supplied the band edges' small steps from the k-mesh to the true extrema, and the spin–orbit shift", "in choosing the cells, any more or less O than a stoichiometric face has was priced at whichever end of the semiconductor's range of chemical potentials favours it least", "the search could add or remove outer atoms, so the element that meets the contact needn't be the one that usually ends this face"], "caution": "Some of these results are doubtful; see the notes after them.", "electron_barrier_eV": -0.37, "hole_barrier_eV": 2.87, "hse06_band_gap_eV": 2.5, "interface_energy_J_per_m2": 1.27, "interface_energy_with_no_reservoir_J_per_m2": 1.58, "values_are": "means over the cells", "cells_without_a_result": 0, "barrier_standard_error_eV": 0.27, "barrier_standard_error_is": "from the 0.27 eV by which such a contact's cells usually scatter", "chemical_potentials_against_the_elements_eV": {"Zn": -1.64, "O": -1.64, "Rh": -0.31, "Sn": -0.62}, "cells": [{"contact_face": "(001)", "contact_strains_percent": [2.2, 1.1], "area_angstrom2": 72.7, "formula": "O72Rh51Sn30Zn72", "electron_barrier_eV": -0.37, "hole_barrier_eV": 2.87, "interface_energy_J_per_m2": 1.27, "rough_electron_barrier_at_the_opposite_face_eV": 0.51, "k_mesh": [6, 2, 1], "largest_force_eV_per_angstrom": 0.114, "relaxation_settled": true, "thickest_mixed_layer_angstrom": 0.0, "contact_atoms": 81, "contact_atoms_over_3.6_angstrom_from_the_semiconductors": 66, "structure_from_the_learned_potential": {"lattice_angstrom": [[0.0, 5.61, 0.0], [-12.955, 0.0, 0.0], [-4.879, -1.56, 42.776]], "species": ["Rh", "Rh", "Rh", "Rh", "Rh", "Rh", "Sn", "Sn", "Sn", "Rh", "Rh", "Rh", "Rh", "Sn", "Sn", "Sn", "O", "O", "O", "O", "O", "O", "O", "O", "Zn", "Zn", "Zn", "Zn", "Zn", "Zn", "Zn", "Zn", "O", "O", "O", "O", "O", "O", "O", "O", "Zn", "Zn", "Zn", "Zn", "Zn", "Zn", "Zn", "Zn", "O", "O", "O", "O", "O", "O", "O", "O", "Zn", "Zn", "Zn", "Zn", "Zn", "Zn", "Zn", "Zn", "O", "O", "O", "O", "O", "O", "O", "O", "Zn", "Zn", "Zn", "Zn", "Zn", "Zn", "Zn", "Zn", "O", "O", "O", "O", "O", "O", "O", "O", "Zn", "Zn", "Zn", "Zn", "Zn", "Zn", "Zn", "Zn", "O", "O", "O", "O", "O", "O", "O", "O", "Zn", "Zn", "Zn", "Zn", "Zn", "Zn", "Zn", "Zn", "O", "O", "O", "O", "O", "O", "O", "O", "Zn", "Zn", "Zn", "Zn", "Zn", "Zn", "Zn", "Zn", "O", "O", "O", "O", "O", "O", "O", "O", "Zn", "Zn", "Zn", "Zn", "Zn", "Zn", "Zn", "Zn", "O", "O", "O", "O", "O", "O", "O", "O", "Zn", "Zn", "Zn", "Zn", "Zn", "Zn", "Zn", "Zn", "Sn", "Sn", "Rh", "Rh", "Sn", "Rh", "Rh", "Rh", "Sn", "Sn", "Sn", "Rh", "Rh", "Rh", "Rh", "Rh", "Rh", "Sn", "Sn", "Sn", "Rh", "Rh", "Rh", "Rh", "Rh", "Rh", "Sn", "Sn", "Sn", "Rh", "Rh", "Rh", "Rh", "Rh", "Rh", "Sn", "Sn", "Sn", "Rh", "Rh", "Rh", "Rh", "Rh", "Rh", "Sn", "Sn", "Sn", "Rh", "Rh", "Rh", "Rh", "Rh", "Rh", "Sn", "Sn", "Sn", "Rh", "Rh", "Rh", "Rh", "Rh", "Rh", "Sn", "Sn", "Sn"], "cartesian_positions_angstrom": [[-3.238, 0.946, -15.392], [-7.55, 0.907, -15.328], [-11.878, 0.906, -15.328], [-3.237, 3.788, -15.056], [-7.539, 3.758, -14.997], [-11.89, 3.756, -14.996], [-9.716, 5.101, -13.963], [-1.002, 5.105, -13.985], [-5.477, 5.107, -13.982], [-9.716, 2.203, -14.01], [-5.293, 2.196, -13.902], [-1.184, 2.19, -13.9], [-3.238, 5.65, -12.788], [-7.544, 2.278, -12.742], [-11.888, 2.277, -12.74], [-3.239, 2.909, -12.398], [-11.441, 2.759, -10.771], [-7.989, 2.758, -10.772], [-3.237, 5.638, -10.656], [-4.661, 2.82, -10.702], [-1.815, 2.82, -10.701], [-9.716, 5.577, -10.858], [-12.964, 0.026, -10.76], [-6.47, 0.029, -10.764], [-9.716, 1.792, -10.222], [-11.338, 4.74, -10.233], [-8.094, 4.741, -10.234], [-1.566, 4.705, -10.139], [-4.912, 4.707, -10.143], [-6.294, 1.819, -10.086], [-0.182, 1.818, -10.087], [-3.239, 1.754, -9.784], [-9.715, 1.873, -8.241], [-11.332, 4.673, -8.215], [-8.099, 4.673, -8.216], [-1.615, 4.679, -8.135], [-4.861, 4.68, -8.138], [-6.455, 1.885, -8.137], [-0.021, 1.885, -8.138], [-3.238, 1.859, -7.899], [-9.716, -0.003, -7.576], [-6.503, 5.604, -7.534], [-12.929, 5.604, -7.534], [-8.112, 2.816, -7.567], [-11.32, 2.815, -7.567], [-1.585, 2.844, -7.435], [-4.892, 2.845, -7.435], [-3.239, 5.54, -7.437], [-9.716, 0.003, -5.583], [-11.324, 2.806, -5.578], [-6.494, 0.002, -5.554], [-8.108, 2.806, -5.578], [-3.239, -0.013, -5.481], [-4.876, 2.812, -5.481], [0.017, 0.002, -5.554], [-1.602, 2.812, -5.48], [-11.322, 4.669, -4.917], [0.028, 1.866, -4.905], [-8.111, 4.669, -4.917], [-9.717, 1.864, -4.919], [-4.882, 4.688, -4.888], [-6.506, 1.866, -4.905], [-1.596, 4.689, -4.888], [-3.239, 1.874, -4.903], [-11.336, 4.675, -2.929], [0.0, 1.87, -2.929], [-8.097, 4.675, -2.929], [-9.716, 1.87, -2.929], [-4.858, 4.675, -2.929], [-6.478, 1.87, -2.929], [-1.619, 4.675, -2.929], [-3.239, 1.87, -2.929], [-9.716, 0.0, -2.296], [-11.336, 2.805, -2.296], [-6.478, 0.0, -2.296], [-8.097, 2.805, -2.296], [-3.239, 0.0, -2.296], [-4.858, 2.805, -2.296], [0.0, 0.0, -2.296], [-1.619, 2.805, -2.296], [-9.716, 0.0, -0.316], [-11.336, 2.805, -0.316], [-6.478, 0.0, -0.316], [-8.097, 2.805, -0.316], [-3.239, 0.0, -0.316], [-4.858, 2.805, -0.316], [0.0, 0.0, -0.316], [-1.619, 2.805, -0.316], [-11.336, 4.675, 0.316], [0.0, 1.87, 0.316], [-8.097, 4.675, 0.316], [-9.716, 1.87, 0.316], [-4.858, 4.675, 0.316], [-6.478, 1.87, 0.316], [-1.619, 4.675, 0.316], [-3.239, 1.87, 0.316], [-11.336, 4.675, 2.296], [0.0, 1.87, 2.296], [-8.097, 4.675, 2.296], [-9.716, 1.87, 2.296], [-4.858, 4.675, 2.296], [-6.478, 1.87, 2.296], [-1.619, 4.675, 2.296], [-3.239, 1.87, 2.296], [-9.716, 0.0, 2.929], [-11.336, 2.805, 2.929], [-6.478, 0.0, 2.929], [-8.097, 2.805, 2.929], [-3.239, 0.0, 2.929], [-4.858, 2.805, 2.929], [0.0, 0.0, 2.929], [-1.619, 2.805, 2.929], [-9.714, 0.002, 4.914], [-11.34, 2.801, 4.916], [-6.483, 0.002, 4.914], [-8.099, 2.8, 4.908], [-3.236, 0.007, 4.921], [-4.858, 2.801, 4.916], [-0.006, 0.007, 4.921], [-1.621, 2.804, 4.938], [-11.335, 4.674, 5.497], [0.006, 1.871, 5.539], [-8.099, 4.663, 5.517], [-9.714, 1.871, 5.522], [-4.863, 4.674, 5.497], [-6.484, 1.871, 5.522], [-1.622, 4.679, 5.522], [-3.25, 1.871, 5.54], [-4.864, 4.681, 7.485], [-11.334, 4.681, 7.484], [-6.486, 1.87, 7.513], [-9.713, 1.87, 7.512], [-1.622, 4.687, 7.538], [-8.1, 4.638, 7.502], [-12.936, 1.873, 7.556], [-3.264, 1.874, 7.559], [-1.622, 2.806, 8.064], [-3.269, 5.592, 8.11], [-12.932, 5.591, 8.109], [-9.707, -0.008, 8.081], [-6.493, -0.008, 8.078], [-4.907, 2.838, 8.131], [-11.294, 2.838, 8.129], [-8.1, 2.782, 8.169], [-9.686, 5.576, 10.053], [-6.518, 5.576, 10.049], [-1.625, 2.769, 10.11], [-11.324, 2.892, 10.127], [-4.884, 2.893, 10.13], [-12.942, 5.6, 10.134], [-3.265, 5.602, 10.136], [-8.105, 2.743, 10.17], [-3.313, 1.883, 10.483], [-12.894, 1.88, 10.486], [-8.102, 4.627, 10.705], [-1.627, 4.674, 10.713], [-9.734, 1.765, 10.841], [-6.48, 1.763, 10.841], [-11.306, 4.774, 10.939], [-4.904, 4.774, 10.944], [-10.155, 3.287, 13.032], [-6.068, 3.283, 13.031], [-10.34, 0.504, 13.162], [-5.888, 0.499, 13.162], [-1.637, 4.225, 13.278], [-8.11, 4.18, 14.308], [-12.256, 4.156, 14.267], [-3.969, 4.155, 14.269], [-8.114, 1.182, 14.468], [-12.498, 1.266, 14.418], [-3.73, 1.264, 14.42], [-1.635, 2.619, 15.395], [-5.988, 2.466, 15.554], [-10.237, 2.468, 15.553], [-1.637, 5.464, 15.717], [-5.958, 5.318, 15.894], [-10.267, 5.32, 15.892], [-3.754, 4.089, 16.87], [-8.115, 4.0, 16.928], [-12.476, 4.091, 16.866], [-3.765, 1.402, 17.065], [-8.111, 1.31, 17.123], [-12.458, 1.402, 17.062], [-1.636, 3.34, 18.217], [-5.912, 3.361, 18.214], [-10.32, 3.362, 18.213], [-1.634, 0.673, 18.418], [-5.922, 0.682, 18.426], [-10.304, 0.683, 18.425], [-3.778, 4.979, 19.445], [-8.114, 4.985, 19.451], [-12.45, 4.979, 19.445], [-3.799, 2.176, 19.818], [-8.115, 2.177, 19.813], [-12.43, 2.175, 19.818], [-1.638, 3.488, 20.842], [-5.964, 3.481, 20.84], [-10.266, 3.481, 20.839], [-1.637, 0.565, 21.041], [-5.96, 0.548, 21.048], [-10.268, 0.548, 21.047], [-3.806, 4.179, 22.172], [-8.116, 4.188, 22.177], [-12.425, 4.179, 22.171], [-3.803, 1.252, 22.378], [-8.115, 1.254, 22.384], [-12.426, 1.252, 22.377], [-1.638, 2.548, 23.387], [-5.966, 2.554, 23.4], [-10.265, 2.554, 23.401], [-1.637, 5.338, 23.729], [-5.952, 5.35, 23.765], [-10.277, 5.35, 23.765], [-3.786, 4.076, 24.807], [-8.115, 4.045, 24.809], [-12.444, 4.077, 24.806], [-3.803, 1.416, 25.003], [-8.113, 1.374, 25.024], [-12.426, 1.417, 25.002], [-1.637, 3.331, 26.154], [-5.934, 3.364, 26.136], [-10.298, 3.366, 26.137], [-1.637, 0.628, 26.21], [-5.944, 0.665, 26.294], [-10.285, 0.667, 26.293]]}, "structure_relaxed_in_r2scan": {"lattice_angstrom": [[0.0, 5.61, 0.0], [-12.955, 0.0, 0.0], [-4.878, -1.573, 42.819]], "species": ["Rh", "Rh", "Rh", "Rh", "Rh", "Rh", "Sn", "Sn", "Sn", "Rh", "Rh", "Rh", "Rh", "Sn", "Sn", "Sn", "O", "O", "O", "O", "O", "O", "O", "O", "Zn", "Zn", "Zn", "Zn", "Zn", "Zn", "Zn", "Zn", "O", "O", "O", "O", "O", "O", "O", "O", "Zn", "Zn", "Zn", "Zn", "Zn", "Zn", "Zn", "Zn", "O", "O", "O", "O", "O", "O", "O", "O", "Zn", "Zn", "Zn", "Zn", "Zn", "Zn", "Zn", "Zn", "O", "O", "O", "O", "O", "O", "O", "O", "Zn", "Zn", "Zn", "Zn", "Zn", "Zn", "Zn", "Zn", "O", "O", "O", "O", "O", "O", "O", "O", "Zn", "Zn", "Zn", "Zn", "Zn", "Zn", "Zn", "Zn", "O", "O", "O", "O", "O", "O", "O", "O", "Zn", "Zn", "Zn", "Zn", "Zn", "Zn", "Zn", "Zn", "O", "O", "O", "O", "O", "O", "O", "O", "Zn", "Zn", "Zn", "Zn", "Zn", "Zn", "Zn", "Zn", "O", "O", "O", "O", "O", "O", "O", "O", "Zn", "Zn", "Zn", "Zn", "Zn", "Zn", "Zn", "Zn", "O", "O", "O", "O", "O", "O", "O", "O", "Zn", "Zn", "Zn", "Zn", "Zn", "Zn", "Zn", "Zn", "Sn", "Sn", "Rh", "Rh", "Sn", "Rh", "Rh", "Rh", "Sn", "Sn", "Sn", "Rh", "Rh", "Rh", "Rh", "Rh", "Rh", "Sn", "Sn", "Sn", "Rh", "Rh", "Rh", "Rh", "Rh", "Rh", "Sn", "Sn", "Sn", "Rh", "Rh", "Rh", "Rh", "Rh", "Rh", "Sn", "Sn", "Sn", "Rh", "Rh", "Rh", "Rh", "Rh", "Rh", "Sn", "Sn", "Sn", "Rh", "Rh", "Rh", "Rh", "Rh", "Rh", "Sn", "Sn", "Sn", "Rh", "Rh", "Rh", "Rh", "Rh", "Rh", "Sn", "Sn", "Sn"], "cartesian_positions_angstrom": [[-3.238, 0.97, -15.42], [-7.567, 0.936, -15.41], [-11.865, 0.936, -15.41], [-3.238, 3.811, -15.041], [-7.546, 3.804, -14.963], [-11.886, 3.804, -14.963], [-9.715, 5.106, -13.966], [-1.012, 5.093, -13.979], [-5.464, 5.094, -13.979], [-9.716, 2.174, -14.024], [-5.297, 2.159, -13.903], [-1.18, 2.158, -13.902], [-3.238, 5.672, -12.789], [-7.549, 2.306, -12.752], [-11.882, 2.306, -12.752], [-3.238, 2.911, -12.381], [-11.445, 2.753, -10.781], [-7.986, 2.753, -10.781], [-3.238, 5.635, -10.634], [-4.65, 2.826, -10.69], [-1.826, 2.826, -10.69], [-9.716, 5.563, -10.84], [-12.964, 0.017, -10.74], [-6.467, 0.017, -10.741], [-9.716, 1.789, -10.232], [-11.34, 4.73, -10.222], [-8.091, 4.73, -10.222], [-1.572, 4.703, -10.12], [-4.905, 4.703, -10.121], [-6.288, 1.817, -10.096], [-0.188, 1.818, -10.096], [-3.238, 1.754, -9.771], [-9.716, 1.87, -8.246], [-11.332, 4.666, -8.202], [-8.1, 4.666, -8.202], [-1.615, 4.677, -8.116], [-4.861, 4.677, -8.116], [-6.454, 1.884, -8.142], [-0.023, 1.884, -8.142], [-3.238, 1.858, -7.885], [-9.716, -0.004, -7.577], [-6.506, 5.606, -7.535], [-12.926, 5.606, -7.535], [-8.112, 2.807, -7.568], [-11.32, 2.807, -7.568], [-1.582, 2.84, -7.429], [-4.894, 2.84, -7.43], [-3.238, 5.54, -7.428], [-9.716, 0.001, -5.58], [-11.323, 2.802, -5.574], [-6.496, -0.0, -5.549], [-8.109, 2.802, -5.575], [-3.239, -0.017, -5.469], [-4.878, 2.808, -5.473], [0.019, -0.001, -5.549], [-1.6, 2.808, -5.472], [-11.321, 4.666, -4.922], [0.03, 1.863, -4.907], [-8.111, 4.666, -4.921], [-9.716, 1.861, -4.921], [-4.884, 4.687, -4.891], [-6.507, 1.863, -4.907], [-1.593, 4.687, -4.891], [-3.239, 1.872, -4.905], [-11.336, 4.675, -2.929], [0.0, 1.87, -2.929], [-8.097, 4.675, -2.929], [-9.716, 1.87, -2.929], [-4.858, 4.675, -2.929], [-6.478, 1.87, -2.929], [-1.619, 4.675, -2.929], [-3.239, 1.87, -2.929], [-9.716, 0.0, -2.296], [-11.336, 2.805, -2.296], [-6.478, 0.0, -2.296], [-8.097, 2.805, -2.296], [-3.239, 0.0, -2.296], [-4.858, 2.805, -2.296], [0.0, 0.0, -2.296], [-1.619, 2.805, -2.296], [-9.716, 0.0, -0.316], [-11.336, 2.805, -0.316], [-6.478, 0.0, -0.316], [-8.097, 2.805, -0.316], [-3.239, 0.0, -0.316], [-4.858, 2.805, -0.316], [0.0, 0.0, -0.316], [-1.619, 2.805, -0.316], [-11.336, 4.675, 0.316], [0.0, 1.87, 0.316], [-8.097, 4.675, 0.316], [-9.716, 1.87, 0.316], [-4.858, 4.675, 0.316], [-6.478, 1.87, 0.316], [-1.619, 4.675, 0.316], [-3.239, 1.87, 0.316], [-11.336, 4.675, 2.296], [0.0, 1.87, 2.296], [-8.097, 4.675, 2.296], [-9.716, 1.87, 2.296], [-4.858, 4.675, 2.296], [-6.478, 1.87, 2.296], [-1.619, 4.675, 2.296], [-3.239, 1.87, 2.296], [-9.716, 0.0, 2.929], [-11.336, 2.805, 2.929], [-6.478, 0.0, 2.929], [-8.097, 2.805, 2.929], [-3.239, 0.0, 2.929], [-4.858, 2.805, 2.929], [0.0, 0.0, 2.929], [-1.619, 2.805, 2.929], [-9.711, 0.004, 4.907], [-11.337, 2.802, 4.912], [-6.486, 0.004, 4.908], [-8.099, 2.802, 4.898], [-3.238, 0.008, 4.916], [-4.861, 2.801, 4.912], [-0.005, 0.007, 4.916], [-1.622, 2.801, 4.934], [-11.33, 4.677, 5.498], [0.011, 1.872, 5.541], [-8.099, 4.662, 5.523], [-9.709, 1.873, 5.528], [-4.868, 4.677, 5.498], [-6.489, 1.873, 5.528], [-1.622, 4.681, 5.518], [-3.254, 1.872, 5.542], [-4.873, 4.693, 7.474], [-11.327, 4.694, 7.474], [-6.497, 1.879, 7.506], [-9.705, 1.879, 7.505], [-1.623, 4.692, 7.522], [-8.1, 4.637, 7.496], [-12.929, 1.879, 7.548], [-3.272, 1.879, 7.55], [-1.623, 2.81, 8.053], [-3.273, 5.59, 8.11], [-12.929, 5.59, 8.109], [-9.696, 0.004, 8.099], [-6.504, 0.003, 8.098], [-4.924, 2.852, 8.133], [-11.278, 2.852, 8.132], [-8.101, 2.792, 8.209], [-9.668, 5.598, 10.053], [-6.534, 5.598, 10.052], [-1.623, 2.764, 10.086], [-11.318, 2.912, 10.115], [-4.886, 2.91, 10.116], [-12.944, 5.604, 10.123], [-3.262, 5.603, 10.124], [-8.104, 2.75, 10.191], [-3.318, 1.891, 10.43], [-12.883, 1.89, 10.435], [-8.101, 4.637, 10.768], [-1.624, 4.669, 10.715], [-9.731, 1.77, 10.883], [-6.476, 1.77, 10.881], [-11.287, 4.809, 10.93], [-4.918, 4.808, 10.935], [-10.21, 3.333, 13.04], [-6.018, 3.332, 13.039], [-10.378, 0.51, 13.188], [-5.851, 0.507, 13.19], [-1.637, 4.162, 13.269], [-8.114, 4.194, 14.296], [-12.299, 4.206, 14.35], [-3.93, 4.206, 14.35], [-8.115, 1.193, 14.422], [-12.496, 1.292, 14.461], [-3.733, 1.292, 14.462], [-1.637, 2.602, 15.416], [-6.014, 2.462, 15.519], [-10.215, 2.462, 15.52], [-1.637, 5.452, 15.796], [-5.969, 5.324, 15.937], [-10.26, 5.324, 15.936], [-3.766, 4.08, 16.914], [-8.115, 3.979, 16.905], [-12.464, 4.08, 16.914], [-3.762, 1.397, 17.119], [-8.115, 1.284, 17.112], [-12.468, 1.397, 17.119], [-1.637, 3.27, 18.238], [-5.924, 3.304, 18.224], [-10.306, 3.304, 18.224], [-1.638, 0.611, 18.453], [-5.935, 0.64, 18.459], [-10.295, 0.64, 18.459], [-3.784, 4.948, 19.455], [-8.115, 4.952, 19.428], [-12.447, 4.948, 19.455], [-3.808, 2.142, 19.876], [-8.116, 2.139, 19.859], [-12.423, 2.142, 19.876], [-1.638, 3.468, 20.854], [-5.968, 3.442, 20.853], [-10.263, 3.442, 20.853], [-1.638, 0.549, 21.083], [-5.959, 0.501, 21.09], [-10.272, 0.501, 21.09], [-3.807, 4.171, 22.198], [-8.116, 4.21, 22.191], [-12.424, 4.171, 22.198], [-3.806, 1.248, 22.424], [-8.116, 1.27, 22.409], [-12.425, 1.248, 22.424], [-1.638, 2.553, 23.391], [-5.964, 2.56, 23.403], [-10.267, 2.56, 23.404], [-1.638, 5.325, 23.772], [-5.95, 5.345, 23.829], [-10.282, 5.345, 23.829], [-3.791, 4.082, 24.833], [-8.116, 4.072, 24.834], [-12.44, 4.082, 24.833], [-3.812, 1.434, 25.052], [-8.116, 1.409, 25.042], [-12.419, 1.434, 25.052], [-1.638, 3.323, 26.185], [-5.946, 3.36, 26.174], [-10.286, 3.36, 26.175], [-1.638, 0.63, 26.235], [-5.961, 0.67, 26.342], [-10.271, 0.67, 26.342]]}}], "notes_on_the_results": {"notes": ["at electron barriers under 0.37 eV the Fermi level is inside r²SCAN's own conduction band, whose electrons may hold the barrier up", "the search could add or remove atoms at the chemical potentials given, as if from a reservoir, and the interface energy includes what that gained; had the two crystals been their only source, with pure elements left over, the same cells would give 1.58 J/m², or less if those elements reacted in turn"]}, "run_times": ["structure search with the learned potential PET-MAD, 2 runs (150 to 225 atoms): 670 to 875 s each on 16 vCPUs (AMD EPYC).", "r²SCAN relaxation in our DFT code (225 atoms): 584 s on 16 vCPUs (AMD EPYC).", "r²SCAN single point in our DFT code (225 atoms): 810 s on 60 vCPUs (Intel Xeon)."]}